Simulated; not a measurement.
{"formula": "Ta4FeZn", "space_group": "P4/mcc", "property": "relaxed structure and formation energy", "method": {"name": "r²SCAN", "program": "dft", "known_error": "On magnetic metals in our tests, it missed measured formation enthalpies by 0.08 eV per atom and volumes by 2% on average. Its competing phases and elements may have used any of our builds. Put on one zero, their energies agreed within 0.13 meV per atom in nine of ten, but about one magnetic run in fifty ended in another state."}, "notes": ["A learned potential took the relaxation's first steps, and DFT finished it. No distortion of lower symmetry was looked for, except any that an order of spins or orbitals brings, so the crystal may be unstable against one.", "The values with spin–orbit coupling rest on a further run, with no atom moved and the spins started along c. All the others leave it out.", "The hull is built from a list of measured and predicted phases of these elements, in the same method. Most of those were relaxed by a learned potential and then loosely by DFT, which in a few left the potential's cell as it was.", "In our tests the cohesive energies of 22 transition metals missed by 0.4 eV per atom on average, and a compound carries its elements' errors in proportion.", "The states at the Fermi level are averaged over about 0.1 eV.", "The formation energy is relative to bcc Ta, ferromagnetic bcc Fe and hcp Zn.", "Our list of phases has no other structure of this formula, so none was compared.", "r²SCAN puts the magnetic metals Cr, Fe and Co too low in energy beside many of their compounds, so one that has been made can seem unstable, most of all where that element is among its competing phases. In our tests, the formation energies of CoSb, Co₂P, Zr₂Co, HfCo₂, FeGe, FeSi and Cr₃Si lay about 0.1 to 0.2 eV per atom above measured ones, but those of Pt's alloys with Cr or Fe (CrPt₃, FePt, FePt₃ and Fe₃Pt) lay about as far below.", "r²SCAN can give a metal moments that are too large, or that the real one lacks, and can choose the wrong order."], "structure": {"cell": {"a": 6.26, "c": 4.962}, "sites": [["Ta", "8m", 0.1482, 0.3335, 0], ["Fe", "2a", 0, 0, 0.25], ["Zn", "2c", 0.5, 0.5, 0.25]], "relaxed_in": "r²SCAN", "before_relaxation": {"source": "a calculated one from the Alexandria database", "space_group": "P4/mcc", "cell": {"a": 6.235, "c": 5.078}, "sites": [["Ta", "8m", 0.1459, 0.3282, 0], ["Fe", "2a", 0, 0, 0.25], ["Zn", "2c", 0.5, 0.5, 0.25]]}}, "values": {"formation_energy_eV_per_atom": -0.017, "energy_above_hull_meV_per_atom": 67, "cohesive_energy_eV_per_atom": 6.34, "band_gap_eV": 0.0, "states_at_fermi_level_per_eV_per_atom": 0.77, "unenhanced_sommerfeld_coefficient_mJ_per_K2_per_mol_of_atoms": 1.82, "density_g_per_cm3": 14.43, "volume_Å3_per_atom": 16.2, "magnetic_order": "antiferromagnetic", "kind_of_order_is_decided_in_this_method": true, "net_moment_μB_per_formula_unit": 0.0, "formation_energy_with_spin_orbit_eV_per_atom": -0.026, "band_gap_with_spin_orbit_eV": 0.0, "states_at_fermi_level_with_spin_orbit_per_eV_per_atom": 0.81, "dimensions_of_bonding": 3, "is_polar": false, "nearest_neighbours_Å": {"Fe–Fe": 2.48, "Zn–Zn": 2.48, "Ta–Fe": 2.6}, "neighbours": {"Ta": "2 Fe at 2.60 Å, 2 Zn at 2.73 Å and 11 Ta at 2.79 to 3.45 Å", "Fe": "2 Fe at 2.48 Å and 8 Ta at 2.60 Å", "Zn": "2 Zn at 2.48 Å (180° apart) and 8 Ta at 2.73 Å"}, "lowest_mixture_of_other_formulas": [{"formula": "Ta4Zn3", "space_group": "P6/mmm", "share_of_atoms": 0.389, "formation_energy_eV_per_atom": -0.128, "structure_is_from": "Alexandria"}, {"formula": "Ta7Fe6", "space_group": "R-3m", "share_of_atoms": 0.361, "formation_energy_eV_per_atom": -0.089, "structure_is_from": "the Materials Project"}, {"formula": "Ta", "space_group": "P-42_1m", "share_of_atoms": 0.25, "formation_energy_eV_per_atom": -0.01, "lies_below_the_elements_reference": true, "structure_is_from": "the Materials Project"}], "energy_above_that_mixture_meV_per_atom": 67}, "run_times": {"relaxation_and_ground_state": ["The learned potential PET-OMat, first guess at the structure, which DFT may not use (12 atoms): 10 s on 4 vCPUs (AMD EPYC).", "r²SCAN single point, 9 runs (12 atoms): from 14 s (250 k-points, light settings) to 49 s (250 k-points, spin-polarised, light settings) on 4 vCPUs (AMD EPYC), summing to 4.2 min.", "r²SCAN single point, 10 runs (spin-polarised): from 16 s to 31 s (both of those: 24 atoms, 128 k-points, light settings) on 16 vCPUs (AMD EPYC), summing to 3.5 min.", "r²SCAN relaxation, 5 runs: from 11 s (12 atoms, 180 k-points, 6 steps) to 42 s (12 atoms, 180 k-points, spin-polarised, 7 steps) on 16 vCPUs (AMD EPYC), summing to 1.9 min.", "r²SCAN single point, 2 runs (24 atoms, 128 k-points, spin-polarised, light settings): 41 to 83 s each on 16 vCPUs (AMD EPYC).", "r²SCAN single point with band energies (24 atoms, 224 k-points, bands at 74 k-points, spin-polarised): 54 s on 16 vCPUs (AMD EPYC).", "r²SCAN single point with density of states (24 atoms, 54 k-points, 432-point k-mesh for the density of states, spin-polarised): 27 s on 16 vCPUs (AMD EPYC).", "r²SCAN+SOC single point with density of states (24 atoms, 54 k-points, 432-point k-mesh for the density of states): 1.8 min on 16 vCPUs (AMD EPYC).", "Together these used 3.1 vCPU-hours."]}}